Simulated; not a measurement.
{"formula": "SiTe", "space_group": "P-3m1", "property": "orbital make-up of the electronic states", "method": {"name": "r²SCAN+rVV10, with Löwdin's projections of the states", "program": "our DFT code", "known_error": "In our tests on 61 crystals, our DFT code and VASP agreed within 0.05 eV on a centre and 1 point on a share nine times in ten, but another choice of orbitals often changes a share by 10 to 60% of itself, and typically moves a centre by 0.1 eV, or by 0.3 for an early metal's d and 0.7 for a metal's p."}, "notes": ["Our DFT code projects the states on free atoms' orbitals, made orthogonal by Löwdin's method, and our own script averages over energy, so counts and shares are approximate.", "A shell's centre is the mean energy of the middle 80% of its filled states, over all its element's atoms, and its marks are the means around their 10% and 90% points. Its count includes its share of the bonds, so a formally empty shell has one too.", "Energies are from the Fermi level, and states are counted down to −17 eV. A shell may have gaps between its marks, so its centre is a mean and needn't be a level. Weight in a distant band can pull a mark far out, and the centre too.", "Densities of states are of both spins, and are converged to about 5%, except beside narrow peaks and in dips. Those at the Fermi level are averaged over about 0.1 eV, so beside a steep edge they take in its tail.", "The rest of the states lies in shells that aren't named, such as most elements' outer s, or in no orbital, as between the atoms.", "These states are calculated without spin–orbit coupling, which would split Te 5p."], "caution": "The crystal's structure or ground state is in some doubt; see the notes after the results.", "values": {"filled_shells": {"Si 3p": {"electrons_per_atom": 2.5, "centre_eV": null, "lower_mark_eV": null, "upper_mark_eV": -2.0}, "Te 5s": {"electrons_per_atom": 1.8, "centre_eV": -12.09, "lower_mark_eV": -13.9, "upper_mark_eV": -6.8}, "Te 5p": {"electrons_per_atom": 4.1, "centre_eV": -3.86, "lower_mark_eV": -7.6, "upper_mark_eV": -1.7}}, "states_at_the_fermi_level_per_eV_per_atom": 0.072, "mean_states_per_eV_per_atom_in_ranges_from_the_fermi_level": {"−1.5 to 0 eV": 0.15, "−0.3 to 0 eV": 0.042, "0 to 0.3 eV": 0.21, "0 to 1.5 eV": 0.55}, "shares_at_the_fermi_level_percent": {"Si 3p": 53, "Te 5p": 37, "Te 5s": 4, "the rest": 7}, "states_at_the_fermi_level_per_eV_per_atom_of_its_element": {"Si 3p": 0.077, "Te 5s": 0.005, "Te 5p": 0.053}}, "structure": {"cell": {"a": 3.859, "c": 23.974}, "sites": [["Si", "2c", 0, 0, 0.1986], ["Si", "2d", "1/3", "2/3", 0.1347], ["Si", "2d", "1/3", "2/3", 0.4681], ["Te", "2c", 0, 0, 0.4066], ["Te", "2d", "1/3", "2/3", 0.7398], ["Te", "2d", "1/3", "2/3", 0.9269]], "relaxed_in": "r²SCAN+rVV10", "starting_structure": "a calculated one from the Alexandria database"}, "ground_state": {"method": "r²SCAN+rVV10", "program": "our DFT code", "energy_above_hull_meV_per_atom": 133, "magnetic_order": "none"}, "notes_on_the_results": {"notes": ["Part of Si 3p lies far down, among the s bands, which pull its lower mark down to −11.9 eV, and can pull its centre too, which comes out at −5.22 eV, so neither is given as a value.", "Within 1.5 eV of the Fermi level the density of states, per eV and atom and averaged over about 0.1 eV, is highest (0.82) at +0.55 eV. Within 1.5 eV of the Fermi level it is lowest (0.039) at −0.20 eV.", "The remaining notes are on the crystal's structure and ground state.", "Another structure of this formula, one from Alexandria in space group Cmc2_1, lies 74 meV per atom below the crystal."]}, "run_times": {"this_property": ["Our DFT code, r²SCAN+rVV10 single point with density of states (12 atoms, 363 k-points, 1,200-point k-mesh for the density of states): 21 s on 16 vCPUs (AMD EPYC)."]}}